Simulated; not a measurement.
{"formula": "Rb2Pm2NpS6", "space_group": "C2/m", "property": "refractive index and optical absorption", "method": {"name": "r²SCAN+rVV10 by independent particles, moved to HSE06's gap, without excitons, local fields, phonons or spin–orbit coupling", "program": "Our DFT code (and our DFT code for the ground state's spin–orbit coupling)", "known_error": "We have no test on magnets or with 4f electrons held in the core, and in our tests on 54 other crystals with direct gaps over 1.2 eV, it missed the refractive index measured below the gap by 3% on average."}, "notes": ["Spin–orbit coupling, which is left out, splits a partly filled f shell, and may change the gap and this spectrum markedly.", "The onsets share the error of HSE06's gap. We have no test on such magnets, and in our tests on four magnetic dioxides of actinides HSE06 missed the measured gap by 0.3 eV on average.", "The remaining notes are on the crystal's structure and ground state.", "Pm is calculated as trivalent, with its 4f electrons held in the core, so their moment and levels are left out. Its PAW file is pslibrary's, regenerated with an added f projector that was set by agreement with VASP.", "A partly filled 5f shell has several states in r²SCAN, and a calculation can end in one that is up to 0.1 eV per atom above the lowest, with another gap and another ranking of the magnetic orders.", "The ground state's moments on neptunium are the spins alone, without the orbital moments that spin–orbit coupling brings. The real moments on neptunium, and their order, may be quite different, or they may vanish.", "r²SCAN puts the filled 5f levels of neptunium too high and the empty ones too low, so the real gap may be much wider than r²SCAN's.", "With spin–orbit coupling a gap in r²SCAN+rVV10 is usually too narrow, so it needn't be nearer the real one than the gap without.", "r²SCAN+rVV10 can choose the wrong magnetic order, or give one to a crystal that really has none."], "caution": "The crystal's structure or ground state is in some doubt; see the notes after the results.", "structure": {"cell": {"a": 7.104, "b": 12.245, "c": 8.098, "beta": 107.29}, "sites": [["Rb", "4g", 0, 0.17, 0], ["Pm", "4h", 0, 0.334, 0.5], ["Np", "2c", 0, 0, 0.5], ["S", "4i", 0.2539, 0, 0.3088], ["S", "8j", 0.2249, 0.1615, 0.6913]], "relaxed_in": "r²SCAN+rVV10", "starting_structure": "a calculated one from the Alexandria database"}, "values": {"refractive_index_at_long_wavelengths": 2.09, "electronic_permittivity": 4.36, "refractive_index_at_589_nm": 2.17, "refractive_index_at_589_nm_by_polarisation": {"perpendicular to the ab plane": 2.04, "at 5° from a": 2.23, "at 5° from b": 2.24}, "birefringence_at_long_wavelengths": 0.157, "birefringence_at_589_nm": 0.192, "abbe_number": 17, "onset_of_direct_absorption_at_1_per_μm_eV": 3.12, "onset_above_band_gap_eV": 0.21, "onset_of_direct_absorption_at_10_per_μm_eV": 3.87, "direct_absorption_at_589_nm_per_μm": 0, "efficiency_of_an_ideal_solar_cell_0.5_μm_thick_by_direct_absorption_percent": 2.3}, "ground_state": {"method": "r²SCAN+rVV10", "program": "Our DFT code, and our DFT code for spin–orbit coupling", "energy_above_hull_meV_per_atom": 15, "magnetic_order_without_4f_moments": "antiferromagnetic", "kind_of_order_is_decided_in_this_method": false}, "notes_on_the_results": {"notes": ["Every transition is moved up by 1.44 eV, which makes the least direct gap 2.92 eV, as in HSE06. That is also its band gap.", "The transition across r²SCAN+rVV10's least direct gap is forbidden or nearly so: its Kane energy 2|p|²/m is under 0.01 eV. The first transition at that point whose mean Kane energy is 1 eV or more lies 2.11 eV higher.", "Some polarisation reaches 1 per μm at 3.08 eV, and at 3.69 eV all of them do, a spread of 0.61 eV. The first polarisation lies at 39° from a and the last at 36° from b, 77° apart. In between, the strongest absorption falls back to 0.24 per μm, at 3.52 eV.", "Up to 10 eV, the mean ε₂, smoothed by 0.1 eV, has peaks of 2.5 at 4.1 eV, 5.0 at 5.6 eV and 7.2 at 8.3 eV.", "The mean indices, the absorption, its onsets and the efficiency are from n and k averaged over the three principal polarisations, whose permittivities are the eigenvalues of the complex tensor. The electronic permittivity is the mean of those eigenvalues in the static limit, and so needn't be the mean index squared.", "Sunlight (AM1.5G) offers 2.3 mA/cm² above the band gap of 2.92 eV, of which a film 500 nm thick on a mirror, with no reflection at its front, absorbs 1.0. With only the radiative loss of a perfect absorber with that gap, a film's efficiency would be 2.3%.", "In a magnet one shift for all transitions is crude, and those within an ion's own shell, which colour many such crystals, are missing. With Np, spin–orbit coupling could lower the edge by anything from almost nothing to about 1.2 eV, and no value from this spectrum is corrected for that. If p, d or f levels of Np form a band edge, spin–orbit coupling mixes them, which can brighten a weak or forbidden transition, though not one that parity forbids, and can shrink the spread between polarisations. The 4f electrons of Pm are held in the core, so every transition from or to them is missing, and the real crystal can absorb light below these onsets. r²SCAN+rVV10 misplaces the f levels of Np, so the transitions from or to them are unreliable.", "The remaining notes are on the crystal's structure and ground state.", "The earlier builds can't add it with PAW files that hold 4f electrons in the core. The runs started from the ground state's moments, but not from its filling of the f orbitals, and may have ended in another. The two runs' gaps are 1.39 eV with the coupling and 1.55 eV without it, and the gap that is given adds that change to the ground state's own. The run with the coupling was started afresh, and also from the state without it. The starts ended within 0.1 meV per atom of each other, and the first is given.", "Its orders lie further apart than couplings of spins could put them, mostly by their fillings of the 5f orbitals, so the order is in doubt."]}, "run_times": {"this_property": ["Our DFT code, HSE06 single point with band energies, 2 runs (22 atoms, 18 k-points, bands at 7 k-points, spin-polarised): 15 to 16 min each on 32 vCPUs (Intel Xeon).", "Our DFT code, PBEsol+U single point, 2 runs (22 atoms, 4 k-points, spin-polarised): 26 s to 4.8 min each on 4 vCPUs (Intel Xeon).", "Our DFT code, PBEsol+U search for the lowest filling of the orbitals (22 atoms, 4 k-points, spin-polarised, light settings): 2.3 min on 4 vCPUs (Intel Xeon).", "Our DFT code, r²SCAN+rVV10 single point with independent-particle optics, 2 runs (22 atoms, 72 k-points, spin-polarised): 4.3 min (1 k-point for the optics, 79 empty bands) and 70 min (161 empty bands, k·p interpolation between the k-points) on 16 vCPUs (Intel Xeon).", "Together these used 37 vCPU-hours."]}}